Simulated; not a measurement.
{"formula": "PdGeSeS2", "space_group": "C2/m", "property": "point defect", "of": {"defect": "Ge vacancy"}, "method": {"name": "r²SCAN+rVV10 supercell at one k-point, searched from several starting structures in PBEsol, corrected for its size, and set against HSE06's band edges", "program": "VASP 6.6.1, with our DFT code for the band edges and the permittivity, and pydefect 0.10.1 for the correction"}, "notes": ["Charges from +4 to −4 were calculated, in a supercell of 50 atoms whose images lie 10.1 Å apart. There, at one mean-value k-point, away from Γ, VASP relaxed 62 defect structures with PBEsol, and then, with r²SCAN+rVV10, the best at each charge that the defect held. A relaxation stops, often at its first step in the second functional, once it is predicted to gain under 4 meV more in the first or 8 meV in the second, and that gain is counted. One that runs out of steps may have up to 50 meV left. The size correction (after Kumagai and Oba) uses a static permittivity of 6.4 to 11.7 by axis.", "At a charge of −2 or above, the vacancy's holes can bond the anions around it in many ways. So further starting structures brought those anions together, or moved one towards the empty site. The most promising new structures, if any, were also relaxed in r²SCAN+rVV10, and count where it finds them clearly lower. A still lower one isn't ruled out.", "The remaining notes are on the crystal's structure and ground state.", "The gap in r²SCAN+rVV10 is typically 20 to 30% too narrow, by our tests."], "caution": "Some of these results are doubtful; see the notes after them.", "values": {"host_band_gap_eV": 2.04, "stable_charges": null, "transition_levels": [{"charges": "+2/+1", "above_valence_band_eV": 0.67, "below_conduction_band_eV": 1.37}, {"charges": "+1/0", "above_valence_band_eV": 0.7, "below_conduction_band_eV": 1.34}, {"charges": "0/-1", "above_valence_band_eV": null, "below_conduction_band_eV": null}, {"charges": "-1/-2", "above_valence_band_eV": null, "below_conduction_band_eV": null}], "formation_energy_with_fermi_level_at_valence_band_top_eV": {"+2": 1.49, "+1": 2.16, "0": 2.86, "-1": null, "-2": 5.1, "-3": 8.06}, "formation_energy_with_fermi_level_in_mid_gap_eV": null, "growth_for_these_energies": {"favours_the_defect": "most", "chemical_potentials_from_elements_at_0_K_eV": {"Ge": -0.6}, "in_equilibrium_with": ["solid PdGeS₃ from the Materials Project", "solid PdGeSe₃ from Alexandria", "solid GeS₂ from the Materials Project", "solid PdSe₂ (structure by analogy)"]}, "opposite_growth": {"chemical_potentials_from_elements_at_0_K_eV": {"Ge": -0.59}, "in_equilibrium_with": ["solid PdGeS₃ from the Materials Project", "solid GeS₂ from the Materials Project", "solid PdGeS (structure by analogy)"], "adds_to_formation_energy_eV": 0.01}, "unpaired_electrons": {"+2": 0, "+1": 1, "0": 0, "-1": 1, "-2": 0}}, "structure": {"cell": {"a": 14.324, "b": 3.502, "c": 9.364, "beta": 107.33}, "sites": [["Pd", "4i", 0.1174, 0, 0.4823], ["Ge", "4i", 0.4152, 0, 0.1904], ["Se", "4i", 0.4118, 0, 0.7071], ["S", "4i", 0.1294, 0, 0.9646], ["S", "4i", 0.3251, 0, 0.3476]], "relaxed_in": "r²SCAN+rVV10", "starting_structure": "a calculated one from the Open Quantum Materials Database"}, "ground_state": {"method": "r²SCAN+rVV10", "program": "our DFT code", "energy_above_hull_meV_per_atom": 2, "magnetic_order": "none"}, "notes_on_the_results": {"notes": ["Aligned by the mean electrostatic potential, HSE06's valence-band top lies 0.46 eV below r²SCAN+rVV10's, and its conduction-band bottom 0.34 eV above r²SCAN+rVV10's, whose gap is 1.24 eV with the supercell's settings. Unless it is said below, a deep level stays put while those edges move, so its depth changes by that edge's shift.", "At a charge of −2, one Se atom nearby moves 1.0 Å towards the site, and then has 1 S at 2.31 Å and 2 Pd at 2.43 Å. At a charge of −1, with one unpaired electron and 39% of the atoms' spin on two S, one Se atom nearby moves 1.1 Å towards the site, and then has 1 S at 2.26 Å and 2 Pd at 2.44 Å. At a charge of 0, one S atom nearby moves 2.3 Å, into the empty site, and then has 2 S at 2.05 to 2.13 Å and 1 Se at 2.30 Å. At a charge of +1, with one unpaired electron and 50% of the atoms' spin on one Se, one S atom nearby moves 2.4 Å, into the empty site, and then has 2 S at 2.04 to 2.15 Å. At a charge of +2, one S atom nearby moves 2.3 Å, into the empty site, and then has 2 S at 2.04 to 2.13 Å and 1 Se at 2.30 Å.", "These energies put the crystal 2 meV per atom above its competing phases of other formulas, which is within the functional's error, so it is taken as level with them, which narrows the chemical potentials' range or fixes them.", "The following capture's numbers are only for information, and aren't settled, since the energy of one of its two charges isn't. At a charge of 0 the defect can capture an electron from the conduction-band bottom, which frees 1.06 eV. The atoms then rearrange, by 15.7 amu^½ Å in mass-weighted distance, and give 0.81 eV to phonons, so the emission peaks at 0.26 eV. An atom moves by 1.5 Å or more, so that distance is too long if a like site lies nearer. By the forces that set off that motion, the phonons' mean energy is 15 meV, and so the Huang–Rhys factor is 53. That makes the band 0.26 eV wide at half its height in the cold, and 0.49 eV at 300 K. The two states' parabolas cross 0.02 eV up, which is the classical barrier to capture without light. Any error in HSE06's gap passes into these energies. One pair of parabolas doesn't describe so long a move, so the phonons' energy, the Huang–Rhys factor and the barrier can't be trusted. By these energies so much of what the capture frees goes to phonons that it would hardly give light, so its peak and width are only for information. In our tests in GaN, this method's emission peaks were 0.15 to 0.9 eV too low.", "This method gives each carrier all of its band edge's move from r²SCAN to HSE06, or none of it, though a carrier may really take a part. Carriers that several atoms near the defect share are given none, which may leave the calculated state too low at a charge of +3 and −1. Carriers in a wide orbital are given all of it, which raises the calculated state by 0.9 eV at a charge of +4, and may be too much. So the energy at a charge of +4, +3 or −1 turns on that, and isn't settled. That leaves the list of stable charges and the levels (0/−1) and (−1/−2) unsettled.", "These numbers aren't settled, and are only for information. The charges that came out stable are +2, +1, 0, −1 and −2. With the Fermi level at the valence-band top, the formation energy came out at 3.85 eV at a charge of +4, 2.68 eV at +3 and 3.83 eV at −1. Counted from the valence-band top, the runs put the level (0/−1) at 0.98 eV and the level (−1/−2) at 1.27 eV. In mid-gap the formation energy came out at 2.81 eV.", "With the Fermi level at the valence-band top, the formation energy is 11.07 eV at a charge of −4. By these runs that charge is never stable, and in a larger cell the defect may not keep it.", "The size correction reaches 2.4 eV, so the energy at a charge of −3 is less sure. The charge +1 is stable by only 0.01 eV, which is within this method's error, so it may not be stable at all. At a charge of 0 and +2 it has in effect become S on Ge's site beside a vacancy of S. No barrier to that change was calculated, so a plain vacancy may persist, with other levels. Only the nearest neighbours are listed, so longer bonds may be left out."], "on_the_method": {"known_error": "This sort of defect wasn't checked systematically, but donors' levels deeper than 0.1 eV were 0.4 eV from measured ones on average, and anion vacancies' 0.6 eV; formation energies were 0.5 eV off for Schottky and Frenkel pairs, nearly all in halides, and a like calculation of neutral oxygen vacancies was 0.8 eV off."}}, "run_times": {"this_property": ["Our DFT code, r²SCAN single point, 2 runs (10 atoms): 11 s (60 k-points) and 23 s (225 k-points) on 4 vCPUs (AMD EPYC).", "Our DFT code, r²SCAN single point with band energies (10 atoms, 60 k-points, bands at 104 k-points): 9 s on 16 vCPUs (AMD EPYC).", "Our DFT code, r²SCAN single point with band energies, 2 runs (10 atoms, 60 k-points): 13 s (bands at 26 k-points) and 16 s (bands at 32 k-points) on 4 vCPUs (AMD EPYC).", "Our DFT code, HSE06 single point with band energies (10 atoms, 60 k-points, bands at 5 k-points): 2.2 min on 16 vCPUs (Intel Xeon).", "Our DFT code, r²SCAN single point with band energies (10 atoms, 96 k-points, bands at 4 k-points): 10 s on 4 vCPUs (Intel Xeon).", "Our DFT code, r²SCAN DFPT Γ-point phonons, permittivity and Born charges with their ground state (10 atoms, 60 k-points, further k-points of its own for the field's response): 56 s on 16 vCPUs (Intel Xeon).", "pydefect, finite-size charge corrections, 66 runs: 2 to 3 s each on 4 vCPUs, summing to 2.5 min.", "Its runs, timed or not, include those on the perfect crystal, and any on an element, but not those behind its hull of competing phases."]}}